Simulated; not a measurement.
{"formula": "TiPt6Sn", "space_group": "P4/mmm", "property": "band gap", "method": {"name": "HSE06, without phonons or spin–orbit coupling", "program": "dft", "known_error": "In our tests HSE06 closed several narrow gaps, of up to 0.3 eV, and an optical one of 0.75 eV. A zero can also be false where the real crystal has a lower symmetry."}, "structure": {"cell": {"a": 3.968, "c": 7.976}, "sites": [["Ti", "1a", 0, 0, 0], ["Pt", "1c", 0.5, 0.5, 0], ["Pt", "1d", 0.5, 0.5, 0.5], ["Pt", "4i", 0, 0.5, 0.2378], ["Sn", "1b", 0, 0, 0.5]], "relaxed_in": "r²SCAN", "starting_structure": "a calculated one from the Alexandria database"}, "values": {"band_gap_eV": 0.0, "band_gap_with_spin_orbit_eV": null}, "ground_state": {"method": "r²SCAN", "program": "dft", "energy_above_hull_meV_per_atom": 0, "band_gap_eV": 0.0, "band_gap_with_spin_orbit_eV": 0.0, "magnetic_order": "none"}, "notes_on_the_results": {"notes": ["HSE06 with spin–orbit coupling wasn't run, since so plain a metal would have no gap with it either."]}, "run_times": {"this_property": ["HSE06 single point with band energies (8 atoms, 128 k-points, bands at 2 k-points): 16 s on 16 vCPUs (AMD EPYC)."]}}